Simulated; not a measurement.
{"formula": "Ba2V3HP6O22", "space_group": "P-1", "property": "orbital make-up of the electronic states", "method": {"name": "r²SCAN+U (U = 1 eV on V), with Löwdin's projections of the states", "program": "our DFT code", "known_error": "In our tests on eleven compounds of Cr to Ni, VASP's U, which acts on other orbitals than our DFT code's, gave the d states 1 to 9 points more of the valence edge, in one made the lowest empty state another band's, and moved the d states' centre up by up to 0.4 eV and the anion's p down by up to 0.6 in the five where those were compared, while another choice of orbitals often changes a share by 10 to 60% of itself."}, "notes": ["Our DFT code projects the states on free atoms' orbitals, made orthogonal by Löwdin's method, and our own script averages over energy, so counts and shares are approximate.", "A shell's centre is the mean energy of the middle 80% of its filled states, over all its element's atoms, and its marks are the means around their 10% and 90% points. Its count includes its share of the bonds, so a formally empty shell has one too.", "Energies are from the valence-band top, and states are counted down to −12 eV, or −17 for Ba 5p. A shell may have gaps between its marks, so its centre is a mean and needn't be a level. Weight in a distant band can pull a mark far out, and the centre too.", "The U lowers the filled states of the shell that it acts on and raises the empty ones, so these figures depend on its size.", "The shares of the highest filled and the lowest empty state are means over any states that are degenerate with them. Those within 0.3 eV can differ, since a flatter band nearby can outweigh that state.", "The rest of the states lies in shells that aren't named, such as most elements' outer s, or in no orbital, as between the atoms. Most metals' empty p shells aren't projected on, so their neighbours' counts and shares take in part of that weight.", "The empty d shell of Ba is projected on for the shares, and not for the counts.", "The d shell of Ba is wide enough to take in part of the neighbours' states, so its weight in the filled states can be too high.", "These states are calculated without spin–orbit coupling, which would split Ba 5p.", "The remaining notes are on the crystal's structure and ground state.", "In our tests on oxides, the gap in r²SCAN with a U missed measured ones by 0.5 eV on average, and was about as often too wide as too narrow.", "r²SCAN+U can choose the wrong magnetic order, or give one to a crystal that really has none."], "caution": "Some of these results are doubtful; see the notes after them.", "structure": {"cell": {"a": 4.846, "b": 7.946, "c": 11.333, "alpha": 88.58, "beta": 89.42, "gamma": 87.16}, "sites": [["Ba", "2i", 0.2688, 0.9942, 0.3229], ["V", "1a", 0, 0, 0], ["V", "2i", 0.2815, 0.5051, 0.297], ["H", "1h", 0.5, 0.5, 0.5], ["P", "2i", 0.1813, 0.7052, 0.5507], ["P", "2i", 0.234, 0.3031, 0.8424], ["P", "2i", 0.4747, 0.2427, 0.0746], ["O", "2i", 0.0134, 0.436, 0.8102], ["O", "2i", 0.0799, 0.3194, 0.3743], ["O", "2i", 0.1349, 0.1235, 0.8465], ["O", "2i", 0.1313, 0.6811, 0.4188], ["O", "2i", 0.2319, 0.7981, 0.9652], ["O", "2i", 0.2718, 0.8838, 0.5702], ["O", "2i", 0.3067, 0.0845, 0.0922], ["O", "2i", 0.3247, 0.3532, 0.9718], ["O", "2i", 0.4095, 0.5659, 0.5863], ["O", "2i", 0.4628, 0.3403, 0.1862], ["O", "2i", 0.4901, 0.307, 0.7619]], "relaxed_in": "r²SCAN+U (U = 1 eV on V)", "starting_structure": "a calculated one from the Materials Project"}, "values": {"filled_shells": {"Ba 5p": {"electrons_per_atom": 6.0, "centre_eV": -12.1, "lower_mark_eV": -12.2, "upper_mark_eV": -10.9}, "V 3d": {"electrons_per_atom": 3.0, "centre_eV": -2.36, "lower_mark_eV": -7.2, "upper_mark_eV": -0.2}, "H 1s": {"electrons_per_atom": 0.4, "centre_eV": -9.62, "lower_mark_eV": -10.5, "upper_mark_eV": -6.4}, "P 3p": {"electrons_per_atom": 1.0, "centre_eV": -6.87, "lower_mark_eV": -9.4, "upper_mark_eV": -4.1}, "O 2p": {"electrons_per_atom": 5.0, "centre_eV": -4.6, "lower_mark_eV": -8.1, "upper_mark_eV": -2.4}}, "shares_within_0.3_eV_of_the_valence_band_top_percent": {"V 3d": 75, "O 2p": 22, "P 3p": 1, "the rest": 2}, "shares_within_0.3_eV_of_the_conduction_band_bottom_percent": {"V 3d": 85, "O 2p": 12, "P 3p": 1, "the rest": 2}, "shares_of_the_highest_filled_state_percent": {"V 3d": 73, "O 2p": 24, "P 3p": 1, "the rest": 2}, "shares_of_the_lowest_empty_state_percent": {"V 3d": 86, "O 2p": 10, "P 3p": 1, "the rest": 2}, "other_spins_edge_below_the_valence_band_top_eV": 1.85, "other_spins_edge_above_the_conduction_band_bottom_eV": 1.28, "top_and_bottom_have_opposite_spins": false}, "ground_state": {"method": "r²SCAN+U", "program": "our DFT code", "energy_above_hull_meV_per_atom": 0, "magnetic_order": "ferromagnetic", "kind_of_order_is_decided_in_this_method": false}, "notes_on_the_results": {"notes": ["What a shell has below the lowest energy that is counted, as in the 2s bands of N, O and F, is left out, so its count can be short. That limit may run through a band here, so the marks and centres of H 1s may depend on it.", "The highest energy at which Ba 5p holds most of the states is −12.02 eV, and the next band begins 0.45 eV above that.", "The remaining notes are on the crystal's structure and ground state.", "The magnetic order is undecided, since the lowest states are too close to rank with confidence.", "The electrons with a U may settle in several states, and this is the lowest that a search found in this cell."]}, "run_times": {"this_property": ["Our DFT code, r²SCAN+U single point with density of states, 2 runs (34 atoms, 60 k-points, 420-point k-mesh for the density of states, spin-polarised): 4.5 min each on 16 vCPUs (AMD EPYC).", "Of these, the runs added for the analysis of the shells (methods run: r²SCAN+U) used 72 vCPU-minutes.", "Of these, the runs added for the analysis of the band edges (methods run: r²SCAN+U) used 73 vCPU-minutes.", "A calculation may also rest on runs that weren't added for it."]}}